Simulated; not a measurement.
{"formula": "SnS2", "space_group": "P-3m1", "property": "point defect", "of": {"defect": "O on S's site"}, "method": {"name": "HSE06 supercell at one k-point, with the atoms relaxed from where r²SCAN+rVV10 left them after a search in PBEsol, and corrected for its size, with r²SCAN+rVV10's changes of energy in a larger supercell of 108 atoms", "program": "VASP 6.6.1, with our DFT code for the band gap and the permittivities, and pydefect 0.10.1 for the correction", "known_error": "This sort of defect wasn't checked systematically, but donors' levels deeper than 0.1 eV were 0.3 eV from measured ones on average, and anion vacancies' 0.5 eV; those tests had no larger supercell and no relaxation in the hybrid."}, "notes": ["Charges from +2 to −2 were calculated, in a supercell of 54 atoms whose images lie 11.0 Å apart. There, at one mean-value k-point, away from Γ, VASP relaxed 17 defect structures with PBEsol, and then, with r²SCAN+rVV10, the best at each charge that the defect held. A relaxation stops, often at its first step in the second functional, once it is predicted to gain under 4 meV more in the first or 8 meV in the second, and that gain is counted. One that runs out of steps may have up to 50 meV left. The size correction (after Kumagai and Oba) uses a static permittivity of 5.6 to 17.0 by axis.", "The remaining notes are on the crystal's structure and ground state.", "The gap in r²SCAN+rVV10 is typically 20 to 30% too narrow, by our tests."], "caution": "Some of these results are doubtful; see the notes after them.", "values": {"host_band_gap_eV": 2.4, "stable_charges": [2, 0], "transition_levels": [{"charges": "+2/0", "above_valence_band_eV": 0.18, "below_conduction_band_eV": 2.22}]}, "structure": {"cell": {"a": 3.661, "c": 5.965}, "sites": [["Sn", "1a", 0, 0, 0], ["S", "2d", "1/3", "2/3", 0.2455]], "relaxed_in": "r²SCAN+rVV10", "starting_structure": "a calculated one from the Materials Project"}, "ground_state": {"method": "r²SCAN+rVV10", "program": "our DFT code", "energy_above_hull_meV_per_atom": 0, "magnetic_order": "none"}, "notes_on_the_results": {"notes": ["VASP then relaxed the perfect cell and four of the defect's structures in HSE06, on the same lattice but without dispersion forces. The perfect cell's atoms moved by up to 0.02 Å, which gained 0.11 eV, and the defect's structures were given the same moves beforehand. The valence-band top is the perfect cell's highest level, moved by r²SCAN's step from its k-point to the true top. The gap of 2.40 eV is HSE06's by our DFT code on r²SCAN's structure, plus the 0.08 eV by which relaxing widened it at the cell's k-point. These values leave out spin–orbit coupling, which hardly changes the ground state's gap.", "With r²SCAN+rVV10, VASP also relaxed the states that are stable or nearly so in a larger supercell, of 108 atoms whose images lie 14.0 Å apart, and corrected them likewise. That changed their energies by −0.08 eV at +2, +0.02 eV at +1 and −0.01 eV at 0. HSE06 wasn't run in that cell, and its energies at those charges are given the same changes.", "As the Fermi level rises through the gap, the defect's charge goes from +2 to 0. (+2/0) lies 0.18 eV above the valence-band top and 2.22 eV below the conduction-band bottom. It takes more than one electron at once (negative U), and there the charge +1 lies 0.24 eV higher. No negative state was found to be stable in the gap.", "Counting from the valence-band top, the study from r²SCAN+rVV10's energies, in HSE06's gap of 2.32 eV on r²SCAN's structure, has (+2/0) at 0.06 eV.", "At a charge of 0, it has 3 Sn at 2.16 Å, where S had 3 Sn at 2.56 Å, and lies 0.7 Å off the site. At a charge of +2, it has 1 S at 1.69 Å and 2 Sn at 2.14 Å, where S had 3 Sn at 2.56 Å, and lies 2.1 Å off the site.", "The defect's own relaxation in HSE06 gained 0.01 eV at +2, 0.01 eV at +1 and 0.00 eV at 0.", "The following capture's numbers are only for information, and aren't settled, since one of its two states isn't counted as stable. At a charge of +2 the defect can capture an electron from the conduction-band bottom, which frees 1.98 eV. The atoms then rearrange, by 10.7 amu^½ Å in mass-weighted distance, and give 1.69 eV to phonons, so the emission peaks at 0.29 eV. Of that relaxation, 0.22 eV is the correction for the cell's size, mostly for the ions' polarisation beyond it. The motion and its forces are only those within the cell. An atom moves by 1.5 Å or more, so that distance is too long if a like site lies nearer. By the forces that set off that motion, the phonons' mean energy is 9 meV, and so the Huang–Rhys factor is 192. That makes the band 0.29 eV wide at half its height in the cold, and 0.70 eV at 300 K. The two states' parabolas cross 0.01 eV up, which is the classical barrier to capture without light. Any error in HSE06's gap passes into these energies. This capture is at the level (+2/+1), 0.42 eV above the valence-band top and 1.98 eV below the conduction-band bottom. That isn't among the levels above, since the state at a charge of +1 misses being stable by 0.24 eV where it comes nearest. In that state, with one unpaired electron and 67% of the atoms' spin on two S, it has 3 Sn at 2.11 to 2.17 Å, where S had 3 Sn at 2.56 Å, and lies 0.7 Å off the site.", "That near the valence-band top, and at so high a charge, (+2/0) may not lie in the gap at all, given the error of the correction for the cell's size.", "At a charge of +2 it has moved so far that it is really an interstitial beside a vacancy. An electron that might trap itself beside it wasn't sought. Only the nearest neighbours are listed, so longer bonds may be left out."]}, "run_times": {"this_property": ["Our DFT code, r²SCAN single point, 2 runs (3 atoms): 4 s (196 k-points) and 5 s (700 k-points) on 4 vCPUs (AMD EPYC).", "Our DFT code, r²SCAN single point with band energies, 4 runs (3 atoms): from 3 s (196 k-points, bands at 32 k-points) to 4 s (288 k-points, bands at 4 k-points) on 4 vCPUs (AMD EPYC), summing to 15 s.", "Our DFT code, HSE06 single point with band energies (3 atoms, 196 k-points, bands at 6 k-points): 25 s on 16 vCPUs (AMD EPYC).", "Our DFT code, r²SCAN DFPT Γ-point phonons, permittivity and Born charges with their ground state (3 atoms, 243 k-points, 243-point k-mesh for the density and further k-points of its own for the field's response): 14 s on 4 vCPUs (AMD EPYC).", "pydefect, finite-size charge corrections, 32 runs: 2 to 5 s each on 4 vCPUs, summing to 87 s.", "Its runs, timed or not, include those on the perfect crystal, and the semilocal search for the defect's structures."]}}